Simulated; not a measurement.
{"formula": "Ir4Sn3Si", "space_group": "Pm", "property": "electric field gradients and quadrupole couplings", "method": {"name": "r²SCAN", "program": "dft", "known_error": "These runs use's own PAW data, which differ from the ground state's."}, "notes": ["The gradients are for atoms at rest. Vzz is the tensor's principal value of largest size. A coupling is the size of eQVzz/h, for the isotope's tabulated quadrupole moment Q (Stone, IAEA, INDC(NDS)-0833, 2021). A site's number counts its element's sites in the structure's order.", "Spin–orbit coupling is left out, which can move the gradients at and beside Ir and Sn. In our tests it moved some heavy elements' by next to nothing, and Bi's in Bi₂Se₃ by over half."], "caution": "Some of these results are doubtful; see the notes after them.", "values": {"sites": {"Ir1": {"Vzz_1e21_V_per_m2": -27.7, "asymmetry": 0.06, "Vzz_axis": "along a (towards a neighbouring Ir)", "isotope": "191Ir", "quadrupole_coupling_size_MHz": 547, "highest_NQR_line_MHz": 274}, "Ir2": {"Vzz_1e21_V_per_m2": -22.8, "asymmetry": 0.27, "Vzz_axis": "towards a neighbouring Ir", "isotope": "191Ir", "quadrupole_coupling_size_MHz": 450, "highest_NQR_line_MHz": 228}, "Ir3": {"Vzz_1e21_V_per_m2": -26.8, "asymmetry": 0.07, "Vzz_axis": "along a (towards a neighbouring Ir)", "isotope": "191Ir", "quadrupole_coupling_size_MHz": 529, "highest_NQR_line_MHz": 265}, "Ir4": {"Vzz_1e21_V_per_m2": -22.6, "asymmetry": 0.53, "Vzz_axis": "towards a neighbouring Ir", "isotope": "191Ir", "quadrupole_coupling_size_MHz": 445, "highest_NQR_line_MHz": 233}, "Sn1": {"Vzz_1e21_V_per_m2": -7.57, "asymmetry": 0.87}, "Sn2": {"Vzz_1e21_V_per_m2": 8.76, "asymmetry": 0.17}, "Sn3": {"Vzz_1e21_V_per_m2": 9.04, "asymmetry": 0.69}, "Si": {"Vzz_1e21_V_per_m2": 2.42, "asymmetry": 0.49}}}, "structure": {"cell": {"a": 5.702, "b": 3.857, "c": 6.585, "beta": 90.39}, "sites": [["Ir", "1a", 0, 0, 0], ["Ir", "1a", 0.4715, 0, 0.9626], ["Ir", "1b", 0.0018, 0.5, 0.5004], ["Ir", "1b", 0.4722, 0.5, 0.5588], ["Sn", "1a", 0.2716, 0, 0.3323], ["Sn", "1a", 0.7651, 0, 0.6591], ["Sn", "1b", 0.7117, 0.5, 0.1709], ["Si", "1b", 0.2038, 0.5, 0.8454]], "relaxed_in": "r²SCAN", "starting_structure": "a calculated one from the Open Quantum Materials Database"}, "ground_state": {"method": "r²SCAN", "program": "dft", "energy_above_hull_meV_per_atom": 92, "magnetic_order": "none"}, "notes_on_the_results": {"notes": ["By Löwdin's projections in the DFT code, Ir1's d orbitals hold 8.21 electrons, and dxy + dx²−y² − (dxz + dyz)/2 − dz² is +0.14, with z along the axis of Vzz; Ir2's d orbitals hold 8.18 electrons, and dxy + dx²−y² − (dxz + dyz)/2 − dz² is +0.14, with z along the axis of Vzz; Ir3's d orbitals hold 8.24 electrons, and dxy + dx²−y² − (dxz + dyz)/2 − dz² is +0.17, with z along the axis of Vzz. These counts move charge from anions to cations, so they compare only between sites with like neighbours, and to about 0.03 electron. A positive imbalance makes Vzz more positive, but uneven p orbitals, which aren't counted, often outweigh it.", "The gradient at Ir1, Ir2, Ir3 and Ir4 is less sure than the known error says.", "At Sn1, Sn2, Sn3 and Si, a coarser mesh of k-points may change the gradient by up to a quarter, or by 0.04 × 10²¹ V/m² where it is small.", "Where the asymmetry is near 1, Vzz's sign and axis say little."]}, "run_times": {"this_property": ["r²SCAN single point with electric field gradients (8 atoms, 2,700 k-points): 65 s on 16 vCPUs (Intel Xeon).", "r²SCAN single point with electric field gradients on a coarser k-mesh as a check (8 atoms, 1,232 k-points): 4.2 min on 4 vCPUs (Intel Xeon).", "r²SCAN single point (8 atoms, 588 k-points): 20 s on 16 vCPUs (Intel Xeon).", "Together these used 40 vCPU-minutes."]}}